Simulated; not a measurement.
{"formula": "Zr3NiIr2ZnIn2", "space_group": "Amm2", "property": "Mössbauer parameters", "of": {"nucleus": "193Ir"}, "method": {"name": "r²SCAN", "program": "dft", "known_error": "These runs use's own PAW data, which differ from the ground state's."}, "notes": ["Spin–orbit coupling is left out, which can move the gradients at and beside Ir and In. In our tests it moved some heavy elements' by next to nothing, and Bi's in Bi₂Se₃ by over half."], "values": {"sites": {"Ir": {"isomer_shift_mm_per_s": 1.47, "quadrupole_splitting_mm_per_s": 5.43, "Vzz_1e21_V_per_m2": 35.0, "asymmetry": 0.22, "Vzz_axis": "along a"}}}, "structure": {"cell": {"a": 3.347, "b": 12.825, "c": 7.479}, "sites": [["Zr", "2a", 0, 0, 0], ["Zr", "4d", 0, 0.1939, 0.3711], ["Ni", "2a", 0, 0, 0.5504], ["Ir", "4e", 0.5, 0.1666, 0.0813], ["Zn", "2b", 0.5, 0, 0.3132], ["In", "4e", 0.5, 0.1252, 0.7077]], "relaxed_in": "r²SCAN", "starting_structure": "a calculated one from the Open Quantum Materials Database"}, "ground_state": {"method": "r²SCAN", "program": "dft", "energy_above_hull_meV_per_atom": 2, "magnetic_order": "none"}, "notes_on_the_results": {"notes": ["The parameters are for atoms at rest. Velocities are for the γ ray of 73 keV. The splitting has the sign of eQVzz, for the ground level's tabulated quadrupole moment Q of +751 mb (Stone, IAEA, INDC(NDS)-0833, 2021).", "By Löwdin's projections in the DFT code, Ir's d orbitals hold 8.05 electrons, and dxy + dx²−y² − (dxz + dyz)/2 − dz² is +0.07, with z along the axis of Vzz. These counts move charge from anions to cations, so they compare only between sites with like neighbours, and to about 0.03 electron. A positive imbalance makes Vzz more positive, but uneven p orbitals, which aren't counted, often outweigh it.", "The isomer shift is against Ir metal, from the density at the nucleus by a straight line that is fitted to the measured shifts of 7 sites. So few sites make the known error itself unsure, and five of them are complex ions, which we calculated in salts of our own choice."]}, "run_times": {"this_property": ["r²SCAN single point with electric field gradients (9 atoms, 2,496 k-points): 5.1 min on 4 vCPUs (Intel Xeon).", "r²SCAN single point with electric field gradients on a coarser k-mesh as a check (9 atoms, 1,248 k-points): 1.9 min on 4 vCPUs (Intel Xeon).", "r²SCAN single point (9 atoms, 576 k-points): 60 s on 4 vCPUs (AMD EPYC).", "Together these used 32 vCPU-minutes."]}}